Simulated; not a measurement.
{"formula": "Pd4Ga3", "space_group": "R-3", "property": "optical response and colour of a metal", "method": {"name": "r²SCAN", "program": "dft", "known_error": "In our tests on 21 metals, its reflectance near 633 nm missed the measured one by 4 percentage points in the median, but by 19 to 28 in copper, TiN and AuAl₂, and in an earlier test by 38 in VN."}, "notes": ["The spectrum is that of independent particles, without local fields or spin–orbit coupling. The free electrons' damping isn't calculated, but taken as 0.1 eV. The transitions between bands are smeared by 0.1 eV, and their lifetimes, which would smooth peaks and dips, are left out.", "A reflectance is a flat surface's at normal incidence, and the colour is that of its mirror reflection in daylight. They and ε are means over polarisations. The film is free-standing and has that mean ε, and the sunlight is AM1.5G. The sphere is far smaller than the wavelength, and a value for a range is a mean over photon energy.", "The lowest plasmon is taken as the first energy at which ε₁ rises through zero with an ε₂ under 2, or under 5 if that zero is sharp."], "values": {"unscreened_plasma_energy_of_free_electrons_eV": 4.02, "least_unscreened_plasma_energy_over_polarisations_eV": 3.61, "polarisation_of_plasmon_and_onset": "across c", "lowest_plasmon_eV": null, "interband_onset_eV": null, "reflectance_percent": {"450 nm": 48, "550 nm": 54, "633 nm": 61, "650 nm": 62}, "permittivity_at_633_nm": {"ε1": -7.5, "ε2": 16}, "interband_ε2": {"0.5 eV": 68, "0.75 eV": 62, "1 eV": 50, "1.25 eV": 38, "1.5 eV": 29, "2 eV": 15, "3 eV": 11, "5 eV": 7.1}, "plasmonic_quality_−ε1/ε2_at_633_nm": 0.47, "colour_CIELAB": {"L*": 79, "a*": 3, "b*": 6, "C*": 7}, "sunlight_absorbed_by_an_opaque_piece_percent": 37, "daylight_through_a_10_nm_film_percent": 30, "width_of_hyperbolic_range_eV": 0.0, "absorption_of_a_small_sphere_in_water_um2_per_um3": {"400 to 700 nm": 19, "700 to 1350 nm": 4.2}, "mean_interband_ε2_from_800_to_2500_nm": 49}, "structure": {"cell": {"a": 11.602, "c": 5.359}, "sites": [["Pd", "3a", 0, 0, 0], ["Pd", "3b", 0, 0, 0.5], ["Pd", "18f", 0.0223, 0.2329, 0.3124], ["Ga", "18f", 0.0226, 0.2165, 0.8038]], "relaxed_in": "r²SCAN", "starting_structure": "a calculated one from the Alexandria database"}, "ground_state": {"method": "r²SCAN", "program": "dft", "energy_above_hull_meV_per_atom": 42, "magnetic_order": "none"}, "notes_on_the_results": {"notes": ["The free electrons' plasma energy is 4.02 eV (4.2 across c and 3.6 along c). The plasmon is given for light polarised across c, where the crystal conducts best. That polarisation's ε₁ first rises through zero at 5.24 eV, but with an ε₂ of 7.1 that is too damped to count as a plasmon. That polarisation has no plasmon up to 24 eV.", "For light polarised across c, the ε₂ of the transitions between bands is already over 1 at 0.3 eV, the lowest energy that is looked at, so no onset is given.", "At 633 nm, depending on the polarisation, it reflects 59% across c and 64% along c, a contrast of 4 points by the unrounded values.", "The absorption of a small sphere of it in water has no strong, clear peak between 0.5 and 5 eV, but rises to 63 μm² per μm³ by 5 eV. The sphere's plasmon needs ε₁ near −3.5 and a small ε₂.", "From 0.46 eV to 0.62 eV, ε₁ is negative for one polarisation and positive for another, and that is the widest of several such stretches. But to count as hyperbolic it has to be larger in size than ε₂ in both, and no such range is 0.05 eV wide. Within that stretch it comes nearest at 0.52 eV, where ε is −32 + 72i across c and 6.6 + 93i along c."]}, "run_times": {"this_property": ["r²SCAN single point with independent-particle optics (14 atoms, 320 k-points, 216 bands, k·p interpolation between the k-points): 62 s on 16 vCPUs (AMD EPYC)."]}}